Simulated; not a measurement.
{"formula": "Li16Nb2ON8", "space_group": "R-3", "property": "dielectric response", "method": {"name": "r²SCAN perturbation theory, at 0 K", "program": "dft", "known_error": "In our tests against measurements, in r²SCAN, electronic permittivities under 5, in transition metals' compounds, were typically 10% off (4 crystals), and static ones under 20 were 4% off (85, mostly measured at room temperature)."}, "notes": ["The indices and the reflectance, at normal incidence, hold well below the gap and above the vibrations, and the polarisability is by Clausius and Mossotti's relation. A single permittivity is a mean over directions, and the single index and the reflectance follow from the mean electronic permittivity. The principal indices are listed lowest first, and the birefringence is their spread.", "Tensors have x along a and y in the plane of a and b, and a Born tensor is that of the atom at its site's listed position, with a row for each direction of the field. An element's sites are numbered in the structure's order.", "The listed frequencies are harmonic, at Γ and transverse, with each degenerate set given once. Stability away from Γ wasn't calculated.", "The remaining notes are on the crystal's structure and ground state.", "The gap in r²SCAN is typically 20 to 30% too narrow, by our tests."], "structure": {"cell": {"a": 5.941, "c": 25.288}, "sites": [["Li", "6c", 0, 0, 0.0776], ["Li", "6c", 0, 0, 0.4173], ["Li", "18f", 0.0071, 0.3665, 0.3096], ["Li", "18f", 0.0231, 0.3879, 0.8084], ["Nb", "6c", 0, 0, 0.2495], ["O", "3a", 0, 0, 0], ["N", "6c", 0, 0, 0.3267], ["N", "18f", 0.001, 0.3123, 0.2246]], "relaxed_in": "r²SCAN", "starting_structure": "a calculated one from the Materials Project"}, "values": {"static_permittivity": 9.83, "electronic_permittivity": 4.44, "ionic_permittivity": 5.38, "refractive_index": 2.11, "principal_refractive_indices": [2.097, 2.114, 2.114], "birefringence": 0.017, "reflectance_below_the_gap": 0.127, "electronic_polarisability_Å3_per_formula_unit": 32.9, "static_permittivity_tensor": [[10.1, 0, 0], [0, 10.1, 0], [0, 0, 9.39]], "electronic_permittivity_tensor": [[4.47, 0, 0], [0, 4.47, 0], [0, 0, 4.4]], "born_charges_e": [{"site": "Li1", "mean": 0.98, "tensor": [[1.07, 0.17, 0], [-0.17, 1.07, 0], [0, 0, 0.8]]}, {"site": "Li2", "mean": 1.04, "tensor": [[1.06, -0.19, 0], [0.19, 1.06, 0], [0, 0, 1.0]]}, {"site": "Li3", "mean": 0.84, "tensor": [[0.83, -0.05, -0.07], [-0.05, 0.91, 0.22], [0.02, 0.34, 0.78]]}, {"site": "Li4", "mean": 0.94, "tensor": [[0.74, -0.24, 0.09], [-0.26, 1.02, 0.21], [0.03, 0.09, 1.07]]}, {"site": "Nb", "mean": 2.96, "tensor": [[2.99, 0.03, 0], [-0.03, 2.99, 0], [0, 0, 2.88]]}, {"site": "O", "mean": -1.95, "tensor": [[-2.07, -0.09, 0], [0.09, -2.07, 0], [0, 0, -1.7]]}, {"site": "N1", "mean": -2.19, "tensor": [[-1.58, 0.04, 0], [-0.04, -1.58, 0], [0, 0, -3.41]]}, {"site": "N2", "mean": -2.39, "tensor": [[-2.22, 0.8, -0.33], [0.82, -2.96, 0.52], [-0.34, 0.41, -1.99]]}], "infrared_active_frequencies_cm-1": [192, 203, 233, 255, 273, 287, 321, 324, 362, 381, 389, 410, 412, 428, 456, 468, 485, 507, 529, 552, 584, 589, 618, 691, 724, 813], "permittivity_that_each_adds": [0.5, 0.12, 0.27, 0.15, 0.07, 0.01, 0.06, 0.03, 0.63, 0.18, 0.24, 0.22, 0.25, 0.04, 0.03, 0.02, 0.5, 0.7, 0.18, 0.22, 0.12, 0.03, 0.02, 0.61, 0.19, 0.0], "other_optical_frequencies_cm-1": [151, 190, 245, 247, 269, 282, 318, 343, 371, 386, 396, 424, 432, 448, 468, 481, 497, 519, 527, 559, 582, 590, 632, 676, 716, 801], "highest_polar_longitudinal_frequency_cm-1": 815}, "ground_state": {"method": "r²SCAN", "program": "dft", "energy_above_hull_meV_per_atom": 0, "magnetic_order": "none"}, "notes_on_the_results": {"notes": ["Of the 5.38 that the ions add to the mean permittivity, 0.70 comes from the vibration at 507 cm⁻¹ (kinetic energy 73% Li and 25% N), 0.63 from that at 362 cm⁻¹ (50% Li, 34% N and 14% O) and 0.61 from that at 691 cm⁻¹ (76% N, 13% Nb and 10% Li). The lowest vibration that adds 0.1 or more is at 192 cm⁻¹ (84% Li), and adds 0.50. The polar vibrations' mean frequency, weighted by what each adds and taken over inverse squares, is 346 cm⁻¹.", "The lowest optical vibration's kinetic energy is 68% Nb and 24% N, and the highest one's 92% N.", "The structure's symmetry forbids piezoelectricity."]}, "run_times": {"this_property": ["r²SCAN DFPT Γ-point phonons, permittivity and Born charges with their ground state (27 atoms, 49 k-points, further k-points of its own for the field's response): 28 s on 16 vCPUs (AMD EPYC)."]}}